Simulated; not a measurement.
{"formula": "NaPrTe2", "space_group": "Fd-3m", "property": "point defect", "of": {"defect": "interstitial Te"}, "method": {"name": "HSE06 supercell at one k-point, with the atoms held where r²SCAN+rVV10 left them after a search in PBEsol, and corrected for its size", "program": "VASP 6.6.1, with our DFT code for the band gap and the permittivities, and pydefect 0.10.1 for the correction"}, "notes": ["Charges from +2 to −2 were calculated, in a supercell of 64 atoms whose images lie 12.9 Å apart. There, at one mean-value k-point, away from Γ, VASP relaxed 16 defect structures with PBEsol, and then, with r²SCAN+rVV10, the best at each charge that the defect held. A relaxation stops, often at its first step in the second functional, once it is predicted to gain under 4 meV more in the first or 8 meV in the second, and that gain is counted. One that runs out of steps may have up to 50 meV left. The size correction (after Kumagai and Oba) uses a static permittivity of 15.7.", "Only its likeliest places were calculated, so a lower one may have been missed. Only the nearest neighbours are listed, so longer bonds may be left out.", "The remaining notes are on the crystal's structure and ground state.", "Pr is calculated as trivalent, with its 4f electrons held in the core, so their moment and levels are left out. Its PAW file is pslibrary's, regenerated with an added f projector that was set by agreement with VASP.", "The gap in r²SCAN+rVV10 is typically 20 to 30% too narrow, by our tests.", "With spin–orbit coupling a gap in r²SCAN+rVV10 is usually too narrow, so it needn't be nearer the real one than the gap without.", "The ground state's values with spin–orbit coupling are our DFT code's without it, plus the changes that VASP finds in r²SCAN, since our DFT code can't add it with our PAW files that hold 4f electrons in the core."], "caution": "The crystal's structure or ground state is in some doubt; see the notes after the results.", "values": {"host_band_gap_eV": 1.62, "stable_charges": [2, 0], "transition_levels": [{"charges": "+2/0", "above_valence_band_eV": 0.41, "below_conduction_band_eV": 1.21}]}, "structure": {"origin_choice": 2, "cell": {"a": 12.869}, "sites": [["Na", "16c", 0, 0, 0], ["Pr", "16d", 0.5, 0.5, 0.5], ["Te", "32e", 0.2516, 0.2516, 0.2516]], "relaxed_in": "r²SCAN+rVV10", "starting_structure": "a measured one from the Crystallography Open Database"}, "ground_state": {"method": "r²SCAN+rVV10", "program": "our DFT code", "energy_above_hull_meV_per_atom": 0, "magnetic_order_without_4f_moments": "none"}, "notes_on_the_results": {"notes": ["VASP then ran HSE06 on three of the defect's structures and on the perfect cell, with the atoms held. Those are the states that were stable in r²SCAN or might become so, and the hybrid hasn't tested any other charge. The valence-band top is the perfect cell's highest level, moved by r²SCAN's step from its k-point to the true top, and the gap of 1.6 eV is HSE06's by our DFT code. These values leave out spin–orbit coupling, which narrows the ground state's gap by 0.29 eV. The 4f electrons of Pr are held in the core, so any band edge, level or trapping that they would bring is left out.", "As the Fermi level rises through the gap, the defect's charge goes from +2 to 0. (+2/0) lies 0.41 eV above the valence-band top and 1.21 eV below the conduction-band bottom. It takes more than one electron at once (negative U), and there the charge +1 lies 0.23 eV higher. No negative state was found to be stable in the gap.", "Counting from the valence-band top, the study from r²SCAN+rVV10's energies, in the same gap, has (+2/0) at 0.42 eV.", "At a charge of 0, it has 2 Te at 2.76 to 3.02 Å, 1 Na at 2.78 Å and 2 Pr at 2.98 to 3.34 Å, and one Na atom has moved 1.0 Å away from it. At a charge of +2, it has 3 Te at 2.89 Å and 4 Na at 2.90 to 3.42 Å, and one Na atom has moved 1.1 Å away from it.", "The remaining notes are on the crystal's structure and ground state.", "The ground state's band edges weren't searched for again with spin–orbit coupling, so its gap with that may be too wide."], "on_the_method": {"known_error": "This sort of defect wasn't checked systematically, but donors' levels deeper than 0.1 eV were 0.3 eV from measured ones on average, and anion vacancies' 0.5 eV."}}, "run_times": {"this_property": ["Our DFT code, r²SCAN single point, 2 runs (16 atoms): 5 s (16 k-points) and 10 s (4×4×4 k-mesh) on 4 vCPUs.", "Our DFT code, r²SCAN single point with band energies, 3 runs (16 atoms): from 9 s (16 k-points, bands at 2 k-points) to 35 s (16 k-points, bands at 22 k-points) on 4 vCPUs (Intel Xeon), summing to 59 s.", "Our DFT code, HSE06 single point (16 atoms, 3×3×3 k-mesh): 66 s on 16 vCPUs (Intel Xeon).", "Our DFT code, r²SCAN DFPT Γ-point phonons, permittivity and Born charges with their ground state (16 atoms, 4×4×4 k-mesh, 6×6×6 k-mesh for the field's response in a reduced basis): 2.1 min on one H100 GPU.", "pydefect, finite-size charge corrections, 16 runs: 2 s each on 4 vCPUs, summing to 32 s.", "Its runs, timed or not, include those on the perfect crystal, and the semilocal search for the defect's structures."]}}